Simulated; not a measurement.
{"formula": "IrSbP", "space_group": "P2_1/c", "property": "Seebeck coefficient against doping and temperature", "of": {"carriers": "electrons"}, "method": {"name": "Boltzmann equation at a constant relaxation time, on HSE06's bands with spin–orbit coupling, as our own script fitted them to its levels and r²SCAN's", "program": "The DFT code and BoltzTraP2 26.3.1", "known_error": "In our only tests with gaps over 1 eV in r²SCAN, on three oxides and TiCoSb, whose gaps reach 2.2 eV, it fell short of all 14 measured coefficients, typically by a third."}, "notes": ["BoltzTraP2 interpolated the bands from 571 k-points that symmetry leaves distinct, and misses further points near the edges by about 1 meV.", "Each mass is that of one parabolic band with as many electrons and the same conductivity or Seebeck coefficient.", "The values without an axis are for grains of all orientations side by side. In so low a symmetry the axes are the conductivity's principal ones, which are found anew at each doping and temperature.", "While one sign of carrier conducts, the coefficient depends on how the relaxation time changes with energy, and not on its length. The second set of values has scattering in proportion to the density of states, which in doped crystals missed measurements by more, nearly always falling short, and sometimes had the wrong sign.", "Doping only moves the Fermi level in the static crystal's bands, which is crude at 10²¹ per cm³. Phonon drag and polarons are left out, and whether the crystal can be so doped or so heated isn't calculated."], "caution": "Some of these results are doubtful; see the notes after them.", "values": {"net_doping_per_cm3": [1e+18, 1e+19, 1e+20, 1e+21], "seebeck_coefficient_microvolt_per_K": {"300 K": [-630, -433, -243, -100], "600 K": [-736, -538, -342, -162], "900 K": [-773, -588, -391, -200]}, "seebeck_coefficient_with_scattering_by_density_of_states_microvolt_per_K": {"300 K": [-555, -358, -172, -51], "600 K": [-664, -466, -273, -115], "900 K": [-687, -536, -340, -166]}, "seebeck_coefficient_by_axis_microvolt_per_K": {"best conducting": {"300 K": [-634, -437, -248, -101], "600 K": [-735, -537, -340, -156], "900 K": [-766, -580, -382, -189]}, "second": {"300 K": [-624, -426, -235, -104], "600 K": [-731, -533, -338, -173], "900 K": [-782, -600, -403, -213]}, "third": {"300 K": [-630, -432, -243, -93], "600 K": [-744, -546, -350, -162], "900 K": [-773, -588, -391, -202]}}, "conductivity_over_relaxation_time_1e18_per_ohm_m_s": {"300 K": [0.023, 0.23, 2.2, 20], "600 K": [0.02, 0.2, 2.0, 18], "900 K": [0.018, 0.18, 1.8, 17]}, "conductivity_over_relaxation_time_by_axis_1e18_per_ohm_m_s": {"best conducting": {"300 K": [0.029, 0.29, 2.9, 27], "600 K": [0.026, 0.26, 2.6, 24], "900 K": [0.023, 0.23, 2.3, 22]}, "second": {"300 K": [0.02, 0.2, 2.0, 16], "600 K": [0.017, 0.17, 1.7, 16], "900 K": [0.016, 0.16, 1.6, 16]}, "third": {"300 K": [0.018, 0.18, 1.8, 16], "600 K": [0.017, 0.17, 1.7, 15], "900 K": [0.015, 0.15, 1.5, 14]}}, "undoped_seebeck_coefficient_microvolt_per_K": {"900 K": 429}, "undoped_seebeck_coefficient_with_scattering_by_density_of_states_microvolt_per_K": {"900 K": 695}, "undoped_seebeck_coefficient_by_axis_microvolt_per_K": {"best conducting": {"900 K": 584}, "second": {"900 K": 404}, "third": {"900 K": 65}}, "undoped_conductivity_over_relaxation_time_1e18_per_ohm_m_s": {"900 K": 0.0035}, "undoped_conductivity_over_relaxation_time_by_axis_1e18_per_ohm_m_s": {"best conducting": {"900 K": 0.0054}, "second": {"900 K": 0.0028}, "third": {"900 K": 0.0021}}, "undoped_carriers_of_each_sign_per_cm3": {"900 K": 4.9e+16}, "fermi_level_above_the_conduction_band_bottom_eV": {"300 K": [-0.12, -0.06, 0.01, 0.11], "600 K": [-0.3, -0.19, -0.06, 0.08], "900 K": [-0.51, -0.34, -0.16, 0.05]}, "conductivity_mass_in_electron_masses": {"300 K": [1.2, 1.2, 1.3, 1.4], "600 K": [1.4, 1.4, 1.4, 1.5], "900 K": [1.5, 1.6, 1.6, 1.6]}, "seebeck_mass_in_electron_masses": {"300 K": [2.9, 2.9, 3.0, 3.6], "600 K": [3.3, 3.3, 3.3, 3.4], "900 K": [3.2, 3.2, 3.2, 3.2]}, "highest_power_factor_over_relaxation_time_1e10_W_per_m_K2_s": {"300 K": 20, "600 K": 49, "900 K": 69}, "doping_at_that_power_factor_per_cm3": {"300 K": 8e+20, "600 K": 1e+21, "900 K": 1e+21}, "seebeck_coefficient_at_that_power_factor_microvolt_per_K": {"300 K": -109, "600 K": -162, "900 K": -200}, "gap_of_these_bands_eV": 1.39}, "structure": {"cell": {"a": 6.246, "b": 6.19, "c": 6.265, "beta": 112.44}, "sites": [["Ir", "4e", 0.2058, 0.0168, 0.2018], ["Sb", "4e", 0.3434, 0.623, 0.1372], ["P", "4e", 0.1487, 0.136, 0.8254]], "relaxed_in": "r²SCAN", "starting_structure": "a calculated one from the Alexandria database"}, "ground_state": {"method": "r²SCAN", "program": "dft", "energy_above_hull_meV_per_atom": 0, "magnetic_order": "none"}, "notes_on_the_results": {"notes": ["The bands are r²SCAN's, corrected by a fit to HSE06's own levels at 39 k-points. Near the edges the fit misses a point that is left out of it by about 6 meV, on average.", "The bands have a gap of 1.39 eV, against a gap of 1.05 eV in r²SCAN with spin–orbit coupling.", "Within 0.3 eV of their bottom, the conduction bands have minima at a point near k = (0.1, 0, 0.06) (2 valleys), at the zone-boundary point k = (0.5, 0.5, −0.5) (one valley, 0.01 eV higher), at a point near k = (0.58, 0.5, −0.35) (2 valleys, 0.17 eV higher) and at a point near k = (0.26, 0.5, 0.21) (2 valleys, 0.24 eV higher). Here k is in the reciprocal axes of the conventional cell. Valleys with a barrier of under 15 meV between them count as one.", "The undoped crystal's own electrons and holes change the coefficient by 10 μV/K or more up to 10¹⁸ per cm³ at 900 K, and the second set's often at heavier doping and lower temperature too. Those values hang on the gap, and on giving electrons and holes the same relaxation time.", "The undoped values hang on the gap, and the coefficient above all on the assumption that electrons and holes have the same relaxation time. At 900 K they hold only for a perfect crystal, since a real one's defects can outnumber so few carriers. At 300 and 600 K the gap is too wide for the sums to give them.", "The highest power factor is sought among the dopings of 10¹⁷ to 10²¹ per cm³ that give the coefficient the carriers' own sign, and leave the Fermi level within 0.5 eV of the gap. At 600 and 900 K it is still rising at one of those limits.", "The remaining notes are on the crystal's structure and ground state.", "Without spin–orbit coupling, a narrow gap in r²SCAN of a compound of Sb, Te, Hg or Tl can be too wide as well as too narrow."]}, "run_times": {"this_property": ["r²SCAN+SOC single point with band energies, 10 runs (12 atoms, 48 k-points): from 9 s (bands at 9 k-points) to 42 s (bands at 92 k-points) on 16 vCPUs (AMD EPYC), summing to 4.7 min.", "Gaussian-process model of a hybrid's correction to the bands, 3 runs: 2 s each on 4 vCPUs (Intel Xeon), summing to 6 s.", "HSE06+SOC single point with band energies, 2 runs (12 atoms, 20 k-points, light settings): 96 s (bands at 12 k-points) and 2.1 min (bands at 18 k-points) on 16 vCPUs (AMD EPYC).", "BoltzTraP2, band interpolation and Boltzmann transport (12 atoms, 10 bands, 571 irreducible k-points): 7 s on 4 vCPUs (Intel Xeon).", "BoltzTraP2, band interpolation and search for valleys (12 atoms, 10 bands, 571 irreducible k-points): 4 s on 4 vCPUs (Intel Xeon).", "Together these used 2.3 vCPU-hours."]}}